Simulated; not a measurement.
{"formula": "Sr2Nb2O7", "space_group": "Cmc2_1", "property": "vacancy", "of": {"defect": "Nb vacancy", "site": ["Nb", "4a", 0, 0.3383, 0.4677], "charge": 0}, "method": {"name": "r²SCAN supercell, relaxed in a fixed cell", "program": "dft", "known_error": "In 25 pure metals the vacancy's energy was 0.3 eV from the measured one on average and up to 1.1 eV off, and five vacancies other than O's in compounds with a gap were 0.2 to 1.1 eV too low; no alloy or metallic compound was checked, and of magnetic compounds only two oxides, whose O vacancies were 0.3 and 0.9 eV too high."}, "notes": ["It is in a supercell of 132 atoms that repeats every 11.5 Å.", "In the compound the chemical potential of Nb is at most its element's, and wherever it is lower, the vacancy costs less by as much.", "Only the neutral defect was calculated, though in a crystal with a gap a charged one may cost less.", "An element's sites are numbered in the order in which the structure lists them.", "The remaining notes are on the crystal's structure and ground state.", "In a wide-gap oxide of Ti, V, Nb, Ta, Mo or W, the gap in r²SCAN is typically 0 to 15% below the measured edge of absorption, by our tests."], "structure": {"cell": {"a": 3.961, "b": 26.878, "c": 5.736}, "sites": [["Sr", "4a", 0, 0.0515, 0], ["Sr", "4a", 0, 0.2078, 0.4339], ["Nb", "4a", 0, 0.3383, 0.4677], ["Nb", "4a", 0, 0.4418, 0.9989], ["O", "4a", 0, 0.0486, 0.5266], ["O", "4a", 0, 0.1508, 0.0029], ["O", "4a", 0, 0.2855, 0.6798], ["O", "4a", 0, 0.3001, 0.2057], ["O", "4a", 0, 0.3895, 0.7949], ["O", "4a", 0, 0.4073, 0.3028], ["O", "4a", 0, 0.4923, 0.7522]], "relaxed_in": "r²SCAN", "starting_structure": "a measured one from the Crystallography Open Database"}, "values": {"formation_energy_with_its_atom_put_in_its_element_eV": 13.57, "the_same_with_no_atom_moved_eV": 19.2, "element_as": "bcc Nb (space group Im-3m)", "change_of_net_moment_muB": 1.0}, "ground_state": {"method": "r²SCAN", "program": "dft", "energy_above_hull_meV_per_atom": 0, "magnetic_order": "none"}, "notes_on_the_results": {"notes": ["Of the sites that DFT relaxed, the cheapest is Nb1.", "Relaxing moves the nearest atoms: 5 O by between 0.57 Å inwards and 0.13 Å outwards. That counts only the distance from the site, and the whole move is up to 1.59 Å. The distances that shorten by 0.4 Å or more, to under 3.6 Å, are 1 O–O from 2.75 to 1.30 Å, 3 O–Sr from 3.38 to 2.77 Å, 1 O–Sr from 3.60 to 2.77 Å, 1 O–O from 2.81 to 1.41 Å, 1 O–Sr from 3.38 to 2.86 Å, 1 O–Sr from 3.60 to 2.91 Å and 9 more, which may include new bonds. One further Sr atom moves by 0.7 Å.", "The crystal's gap in r²SCAN is 3.21 eV, and the vacancy leaves 1.0 empty states in it, about 1.7 eV above the valence band.", "A learned potential (PET-OMat) gave DFT its first guesses. It also pushed the atoms around this vacancy to look for other minima, and the lowest that it reached in that way led DFT to a higher form. 12 further starting structures for DFT had a new bond or two between the vacancy's anions. One of those gave the lowest form. Also relaxed: Nb1 from a pushed guess, 0.54 eV higher (its largest move is O's 1.77 Å and its shortest new contact is O–O at 1.26 Å); Nb2 from a starting structure with bonded anions, 0.74 eV higher (its largest move is O's 1.88 Å and its shortest new contact is O–O at 1.29 Å); Nb2 from a starting structure with bonded anions, 0.83 eV higher (its largest move is O's 1.92 Å and its shortest new contact is O–O at 1.30 Å); Nb2 from a pushed guess, 0.98 eV higher; Nb1 from a starting structure with bonded anions, 1.06 eV higher; Nb1 from a starting structure with bonded anions, 1.08 eV higher; Nb2 from a starting structure with bonded anions, 1.44 eV higher; Nb2 from a starting structure with bonded anions, 2.56 eV higher; Nb2 from the undistorted crystal, 2.65 eV higher."]}, "run_times": {"this_property": ["The learned potential PET-OMat, relaxations of a supercell with a vacancy (131 atoms, 2 defect positions): 7.9 min on 16 vCPUs (AMD EPYC).", "r²SCAN relaxation in a fixed cell, 33 runs (6 k-points): from 1.8 min (132 atoms, 7 steps) to 18 min (131 atoms, spin-polarised, 20 steps) on 16 vCPUs, summing to 3.0 h.", "r²SCAN single point, 33 runs (131 atoms, spin-polarised): from 85 s to 8.4 min (both of those: 6 k-points) on 16 vCPUs, summing to 81 min.", "r²SCAN single point, 2 runs (22 atoms): 26 s (36 k-points) and 39 s (90 k-points) on 4 vCPUs (Intel Xeon 6975P-C).", "Together these used 71 vCPU-hours.", "Its runs, timed or not, include those on the perfect crystal, but not any shared ones behind its element's energy."]}}